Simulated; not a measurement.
{"formula": "Hf3CS3", "space_group": "P2_1/m", "property": "relaxed structure and formation energy", "method": {"name": "r²SCAN", "program": "dft", "known_error": "On compounds other than oxides and halides in our tests, it missed measured formation enthalpies by 0.06 eV per atom and volumes by 1.6% on average. Its competing phases and elements may have used any of our builds. Put on one zero, their energies agreed within 0.13 meV per atom in nine of ten, but about one magnetic run in fifty ended in another state."}, "notes": ["A learned potential took the relaxation's first steps, and DFT finished it. No distortion of lower symmetry was looked for, except any that an order of spins or orbitals brings, so the crystal may be unstable against one.", "The values with spin–orbit coupling rest on a further run, with no atom moved. All the others leave it out.", "The hull is built from a list of measured and predicted phases of these elements, in the same method. Most of those were relaxed by a learned potential and then loosely by DFT, which in a few left the potential's cell as it was.", "In our tests the cohesive energies of 22 transition metals missed by 0.4 eV per atom on average, and a compound carries its elements' errors in proportion.", "The states at the Fermi level are averaged over about 0.1 eV.", "A label such as Hf1 counts that element's sites, in the structure's order.", "Our list of phases has no other structure of this formula, so none was compared."], "structure": {"cell": {"a": 7.16, "b": 3.479, "c": 9.934, "beta": 91.18}, "sites": [["Hf", "2e", 0.0991, 0.25, 0.3886], ["Hf", "2e", 0.1245, 0.25, 0.8534], ["Hf", "2e", 0.6676, 0.25, 0.3754], ["C", "2e", 0.1234, 0.25, 0.6253], ["S", "2e", 0.132, 0.25, 0.1265], ["S", "2e", 0.6217, 0.25, 0.6294], ["S", "2e", 0.6257, 0.25, 0.1256]], "relaxed_in": "r²SCAN", "before_relaxation": {"source": "a calculated one from the Alexandria database", "space_group": "P2_1/m", "cell": {"a": 7.186, "b": 3.479, "c": 9.947, "beta": 90.91}, "sites": [["Hf", "2e", 0.0994, 0.25, 0.3878], ["Hf", "2e", 0.1221, 0.25, 0.8528], ["Hf", "2e", 0.6685, 0.25, 0.3761], ["C", "2e", 0.1215, 0.25, 0.6241], ["S", "2e", 0.1345, 0.25, 0.1257], ["S", "2e", 0.6211, 0.25, 0.6306], ["S", "2e", 0.6271, 0.25, 0.126]]}}, "values": {"formation_energy_eV_per_atom": -1.612, "energy_above_hull_meV_per_atom": 12, "cohesive_energy_eV_per_atom": 6.69, "band_gap_eV": 0.0, "states_at_fermi_level_per_eV_per_atom": 0.19, "unenhanced_sommerfeld_coefficient_mJ_per_K2_per_mol_of_atoms": 0.45, "density_g_per_cm3": 8.64, "volume_Å3_per_atom": 17.67, "magnetic_order": "none", "formation_energy_with_spin_orbit_eV_per_atom": -1.608, "band_gap_with_spin_orbit_eV": 0.0, "states_at_fermi_level_with_spin_orbit_per_eV_per_atom": 0.19, "dimensions_of_bonding": 3, "is_polar": false, "nearest_neighbours_Å": {"Hf–C": 2.27, "Hf–S": 2.49}, "neighbours": {"Hf1": "3 C (1 at 2.35 and 2 at 2.36 Å), 3 S (1 at 2.62 and 2 at 2.66 Å) and 3 Hf (1 at 3.09 and 2 at 3.17 Å) [HfC₃S₃ octahedron, angles 81 to 95°]", "Hf2": "1 C at 2.27 Å and 5 S (2 at 2.50, 2 at 2.54 and 1 at 2.71 Å) [HfCS₅ octahedron, angles 85 to 95°]", "Hf3": "2 C at 2.29 Å, 4 S (1 at 2.49, 1 at 2.55 and 2 at 2.70 Å) and 1 Hf at 3.09 Å [HfC₂S₄ octahedron, angles 80 to 99°]", "C": "6 Hf at 2.27 to 2.36 Å", "S1": "4 Hf (2 at 2.54, 1 at 2.62 and 1 at 2.71 Å)", "S2": "5 Hf (1 at 2.55, 2 at 2.66 and 2 at 2.70 Å)", "S3": "3 Hf (1 at 2.49 and 2 at 2.50 Å)"}, "lowest_mixture_of_other_formulas": [{"formula": "Hf2CS", "space_group": "P6_3/mmc", "share_of_atoms": 0.571, "formation_energy_eV_per_atom": -1.489, "structure_is_from": "the Materials Project"}, {"formula": "HfS2", "space_group": "P-3m1", "share_of_atoms": 0.429, "formation_energy_eV_per_atom": -1.804, "structure_is_from": "the Materials Project"}], "energy_above_that_mixture_meV_per_atom": 12}, "notes_on_the_results": {"notes": ["Through its 3 C and 3 S, Hf1 shares edges with 10 Hf, and corners with 6 Hf (Hf–C/S–Hf 174 to 176°). Through its 1 C and 5 S, Hf2 shares edges with 8 Hf, and corners with 2 Hf (Hf–C/S–Hf 174 to 176°). Through its 2 C and 4 S, Hf3 shares edges with 10 Hf, and corners with 4 Hf (Hf–C/S–Hf 175 to 176°).", "The formation energy is relative to hcp Hf, graphite and orthorhombic S₈.", "The relaxed crystal is itself among the listed phases, one from Alexandria.", "No lower state came from starting with parallel spins.", "It has no gap, as the valence and conduction bands overlap, by at least 0.32 eV.", "With spin–orbit coupling it has no gap, as the valence and conduction bands overlap by at least 0.32 eV. Without it there is none, as they overlap by at least 0.32 eV. The two overlaps come from different k-points, so a change in them needn't all be the coupling's."]}, "run_times": {"relaxation_and_ground_state": ["The learned potential PET-MAD, first guess at the structure, which DFT may not use (14 atoms): 17 s on 4 vCPUs (AMD EPYC).", "r²SCAN single point, 2 runs (14 atoms): 18 s (40 k-points, spin-polarised) and 18 s (120 k-points, light settings) on 4 vCPUs (AMD EPYC).", "r²SCAN single point, 3 runs (14 atoms): from 10 s (120 k-points, spin-polarised, light settings) to 14 s (336 k-points) on 16 vCPUs (AMD EPYC), summing to 34 s.", "r²SCAN relaxation (14 atoms, 162 k-points, 7 steps): 18 s on 16 vCPUs (AMD EPYC).", "r²SCAN single point with band energies, 3 runs (14 atoms, 192 k-points): from 11 s (bands at 30 k-points) to 23 s (bands at 69 k-points) on 16 vCPUs (AMD EPYC), summing to 57 s.", "r²SCAN single point with density of states (14 atoms, 72 k-points, 576-point k-mesh for the density of states): 12 s on 16 vCPUs (AMD EPYC).", "r²SCAN+SOC single point with density of states (14 atoms, 72 k-points, 576-point k-mesh for the density of states): 53 s on 16 vCPUs (AMD EPYC).", "r²SCAN+SOC single point with band energies (14 atoms, 72 k-points, bands at 16 k-points): 24 s on 16 vCPUs (AMD EPYC).", "Together these used 56 vCPU-minutes."]}}